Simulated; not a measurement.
{"formula": "LaTaO4", "space_group": "P2_1/c", "property": "surface energy and band edges", "of": {"face": "(1 0 0)", "termination": "O, with LaO at 0.31 Å beneath it as cut"}, "method": {"name": "r²SCAN on a slab, with HSE06 for the band edges that are marked so", "program": "dft", "known_error": "In our tests on ten faces, ionisation energies were on average 0.4 eV off in HSE06 and 0.8 in r²SCAN, and up to 1.1 and 1.7 too low (MgO), and seven faces' affinities 0.3 and 0.4 eV off on average, and up to 0.9 and 1.2; the surface energy is untested."}, "notes": ["The cut breaks 18.3 La–O (2.37 to 2.82 Å) bonds per nm², for the two new faces together.", "The slab is bare and stoichiometric. A learned potential (PET-OMat) chose its cut and starting positions, from which r²SCAN relaxed it, with its middle held. A reconstruction may have been missed.", "The values leave out spin–orbit coupling.", "The remaining notes are on the crystal's structure and ground state.", "In a wide-gap oxide of Ti, V, Nb, Ta, Mo or W, the gap in r²SCAN is typically 0 to 15% below the measured edge of absorption, by our tests."], "structure": {"cell": {"a": 7.67, "b": 5.576, "c": 7.822, "beta": 101.4}, "sites": [["La", "4e", 0.1552, 0.2275, 0.4027], ["Ta", "4e", 0.3329, 0.7344, 0.197], ["O", "4e", 0.1183, 0.5171, 0.1686], ["O", "4e", 0.1649, -0.01, 0.1368], ["O", "4e", 0.332, 0.6662, 0.9479], ["O", "4e", 0.4474, 0.083, 0.7894]], "relaxed_in": "r²SCAN", "starting_structure": "a measured one from the Crystallography Open Database", "slab": {"atoms": 72, "thickness_A": 22.6, "surface_cell": {"a": 5.58, "b": 7.82, "gamma": 90.0}}}, "values": {"surface_energy_J_per_m2": 0.86, "ionisation_energy_eV": 6.23, "electron_affinity_eV": 2.26, "ionisation_energy_hse06_eV": 6.98, "electron_affinity_hse06_eV": 1.91, "gap_at_face_eV": 3.98, "tensile_surface_stress_averaged_over_directions_N_per_m": -0.2, "outer_atoms_move_out_from_slab_middle_A": {"O": -0.06}}, "ground_state": {"method": "r²SCAN", "program": "dft", "energy_above_hull_meV_per_atom": 0, "magnetic_order": "none"}, "run_times": {"this_property": ["The learned potential PET-OMat, first guess at the structure, which DFT may not use (24 atoms): 13 s on 4 vCPUs (Intel Xeon).", "The learned potential PET-OMat, screening and relaxations of candidate slabs, 4 runs: from 2.6 min (at most 128 atoms, 1 face) to 16 min (at most 128 atoms, 14 faces) on 16 vCPUs (AMD EPYC), summing to 27 min.", "r²SCAN relaxation in a fixed cell, 2 runs (48 atoms, 9 k-points, cell with vacuum): 48 s (7 steps) and 65 s (9 steps) on 4 vCPUs.", "r²SCAN relaxation in a fixed cell, 3 runs (cell with vacuum): from 32 s (72 atoms, 9 k-points, 7 steps) to 2.1 min (144 atoms, 6 k-points, 7 steps) on 16 vCPUs (AMD EPYC), summing to 3.3 min.", "r²SCAN relaxation in a fixed cell (96 atoms, 6 k-points, cell with vacuum, 6 steps): 5 s on one H100 GPU.", "r²SCAN single point, 7 runs: from 15 s (24 atoms, 48 k-points) to 2.7 min (96 atoms, 6 k-points, cell with vacuum) on 4 vCPUs, summing to 6.2 min.", "r²SCAN single point, 5 runs (cell with vacuum): from 9 s (48 atoms, 6 k-points) to 68 s (144 atoms, 6 k-points) on 16 vCPUs (AMD EPYC), summing to 2.4 min.", "r²SCAN single point with band energies, 3 runs (cell with vacuum): from 48 s (72 atoms, 12 k-points, bands at 22 k-points) to 2.5 min (144 atoms, 6 k-points, bands at 17 k-points) on 16 vCPUs (AMD EPYC), summing to 4.3 min.", "r²SCAN single point with band energies, 2 runs (24 atoms, bands at 1 k-point): 12 s (18 k-points) and 13 s (24 k-points) on 4 vCPUs (AMD EPYC).", "HSE06 single point with band energies (24 atoms, 18 k-points, bands at 5 k-points): 28 s on 16 vCPUs (AMD EPYC).", "HSE06 single point, 2 runs (48 atoms, 6 k-points, cell with vacuum): 11 to 16 min each on 16 vCPUs (AMD EPYC).", "HSE06 single point (96 atoms, 2 k-points, cell with vacuum): 54 min on 32 vCPUs (AMD EPYC).", "Together these used 47 vCPU-hours and 5 s of an H100.", "These runs were for 3 cuts of its faces together."]}}